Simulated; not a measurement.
{"formula": "YIrIn4Ga", "space_group": "P4/mmm", "property": "orbital make-up of the electronic states", "method": {"name": "r²SCAN, with Löwdin's projections of the states", "program": "our DFT code", "known_error": "In our tests on 61 crystals, our DFT code and VASP agreed within 0.05 eV on a centre and 1 point on a share nine times in ten, but another choice of orbitals often changes a share by 10 to 60% of itself, and typically moves a centre by 0.1 eV, or by 0.3 for an early metal's d and 0.7 for a metal's p."}, "notes": ["Our DFT code projects the states on free atoms' orbitals, made orthogonal by Löwdin's method, and our own script averages over energy, so counts and shares are approximate.", "A shell's centre is the mean energy of the middle 80% of its filled states, over all its element's atoms, and its marks are the means around their 10% and 90% points. Its count includes its share of the bonds, so a formally empty shell has one too.", "Energies are from the Fermi level, and states are counted down to −12 eV, or −17 for Y 4d, In 5s, In 5p, Ga 4s and Ga 4p. A shell may have gaps between its marks, so its centre is a mean and needn't be a level. Weight in a distant band can pull a mark far out, and the centre too.", "Densities of states are of both spins, and are converged to about 5%, except beside narrow peaks and in dips. Those at the Fermi level are averaged over about 0.1 eV, so beside a steep edge they take in its tail.", "The rest of the states lies in shells that aren't named, such as most elements' outer s, or in no orbital, as between the atoms. Most metals' empty p shells aren't projected on, so their neighbours' counts and shares take in part of that weight.", "The d shell of Y is wide enough to take in part of the neighbours' states, so its weight in the filled states and at the Fermi level can be too high.", "These states are calculated without spin–orbit coupling, which would split In 5p and Ir 5d."], "values": {"filled_shells": {"Y 4d": {"electrons_per_atom": 2.4, "centre_eV": -2.59, "lower_mark_eV": -6.5, "upper_mark_eV": -0.5}, "Ir 5d": {"electrons_per_atom": 8.2, "centre_eV": -2.84, "lower_mark_eV": -4.7, "upper_mark_eV": -1.3}, "In 5s": {"electrons_per_atom": 1.1, "centre_eV": -6.12, "lower_mark_eV": -9.0, "upper_mark_eV": -2.5}, "In 5p": {"electrons_per_atom": 1.9, "centre_eV": -3.69, "lower_mark_eV": -7.9, "upper_mark_eV": -0.9}, "Ga 4s": {"electrons_per_atom": 1.2, "centre_eV": -6.17, "lower_mark_eV": -8.8, "upper_mark_eV": -3.0}, "Ga 4p": {"electrons_per_atom": 2.1, "centre_eV": -3.03, "lower_mark_eV": -7.2, "upper_mark_eV": -0.9}}, "states_at_the_fermi_level_per_eV_per_atom": 0.32, "mean_states_per_eV_per_atom_in_ranges_from_the_fermi_level": {"−1.5 to 0 eV": 0.39, "−0.3 to 0 eV": 0.3, "0 to 0.3 eV": 0.31, "0 to 1.5 eV": 0.39}, "shares_at_the_fermi_level_percent": {"In 5p": 37, "Y 4d": 18, "Ir 5d": 16, "Ga 4p": 12, "In 5s": 11, "Ga 4s": 2, "the rest": 4}, "states_at_the_fermi_level_per_eV_per_atom_of_its_element": {"Y 4d": 0.4, "Ir 5d": 0.34, "In 5s": 0.059, "In 5p": 0.21, "Ga 4s": 0.048, "Ga 4p": 0.26}}, "structure": {"cell": {"a": 4.579, "c": 7.37}, "sites": [["Y", "1a", 0, 0, 0], ["Ir", "1b", 0, 0, 0.5], ["In", "4i", 0, 0.5, 0.2966], ["Ga", "1c", 0.5, 0.5, 0]], "relaxed_in": "r²SCAN", "starting_structure": "a calculated one from the Open Quantum Materials Database"}, "ground_state": {"method": "r²SCAN", "program": "our DFT code", "energy_above_hull_meV_per_atom": 58, "magnetic_order": "none"}, "notes_on_the_results": {"notes": ["Within 1.5 eV of the Fermi level the density of states, per eV and atom and averaged over about 0.1 eV, is highest (0.66) at the lower end of that range. Within 1.5 eV of the Fermi level it is lowest (0.30) at +1.30 eV."]}, "run_times": {"this_property": ["Our DFT code, r²SCAN single point with density of states (7 atoms, 320 k-points, 1,764-point k-mesh for the density of states): 35 s on 4 vCPUs (AMD EPYC)."]}}